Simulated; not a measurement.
{"formula": "Bi2Te3", "space_group": "R-3m", "property": "the optical frequencies, with the atoms that move in each", "method": {"name": "lattice dynamics at Γ, starting from the crystal as relaxed in rVV10", "program": "VASP 6.6.1", "run_in": "rVV10", "as_run": ["VASP calculated the vibrations at Γ from displacements in rVV10, for the relaxed crystal."], "in_general": "The harmonic frequencies at the zone centre of the primitive cell are calculated in the ground state's own method and magnetic order, for a metal or an insulator. They leave out the longitudinal shift, anharmonicity and the rest of the zone, so they can't show that a crystal is stable. Against 15 or more crystals' measurements, r²SCAN's and HSE06's highest frequency was typically 2 or 3% off, more if soft. Our DFT code gives the force constants, or VASP the forces on displaced atoms, from which our own scripts take them. The scripts impose the crystal's symmetry and the acoustic sum rule, and find the modes."}, "notes": ["VASP calculated the vibrations at Γ from displacements in rVV10, for the relaxed crystal."], "values": {"lowest_optical_vibration_at_Γ_in_cm⁻¹": 37, "highest_vibration_at_Γ_without_the_longitudinal_shift_in_cm⁻¹": 133}, "structure": {"cell": {"a": 4.497, "c": 31.372}, "sites": [["Bi", "6c", 0, 0, 0.3995], ["Te", "3a", 0, 0, 0], ["Te", "6c", 0, 0, 0.2118]], "relaxed_in": "rVV10", "starting_structure": "a measured one from the Crystallography Open Database"}, "notes_on_the_results": {"notes": ["Optical vibrations at Γ in cm⁻¹, each with the element that has the largest share of its kinetic energy: 37 (×2, 72% Bi), 57 (×2, 58% Te), 59 (55% Bi), 95 (×2, 94% Te), 99 (91% Te), 103 (×2, 72% Te), 123 (62% Te), 133 (55% Te). In a polar crystal these are the transverse frequencies.", "Each element's frequency in cm⁻¹, if one of its atoms moved in every primitive cell, all in step, with the other atoms held, as a root mean square over sites and directions: Bi 69 and Te 86. The root mean square of all the frequencies at Γ, with the three acoustic ones as zero, is 79 cm⁻¹."]}, "run_times": {"this_calculation": ["VASP, rVV10 forces in one displaced cell for Γ phonons, 10 runs (5 atoms): from 1.9 min (338 k-points) to 5.2 min (968 k-points) on 16 vCPUs, summing to 35 min."]}}